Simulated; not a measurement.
{"formula": "Nd2B8O15", "space_group": "P2/c", "property": "orbital make-up of the electronic states", "method": {"name": "r²SCAN, with Löwdin's projections of the states", "program": "our DFT code", "known_error": "In our tests on 61 crystals, our DFT code and VASP agreed within 0.05 eV on a centre and 1 point on a share nine times in ten, but another choice of orbitals often changes a share by 10 to 60% of itself, and typically moves a centre by 0.1 eV, or by 0.3 for an early metal's d and 0.7 for a metal's p."}, "notes": ["Our DFT code projects the states on free atoms' orbitals, made orthogonal by Löwdin's method, and our own script averages over energy, so counts and shares are approximate.", "A shell's centre is the mean energy of the middle 80% of its filled states, over all its element's atoms, and its marks are the means around their 10% and 90% points. Its count includes its share of the bonds, so a formally empty shell has one too.", "What a shell has below the lowest energy that is counted, as in the 2s bands of N, O and F, is left out, so its count can be short.", "Energies are from the valence-band top, and states are counted down to −12 eV. A shell may have gaps between its marks, so its centre is a mean and needn't be a level. Weight in a distant band can pull a mark far out, and the centre too.", "The shares of the highest filled and the lowest empty state are means over any states that are degenerate with them. Those within 0.3 eV can differ, since a flatter band nearby can outweigh that state.", "The rest of the states lies in shells that aren't named, such as most elements' outer s, or in no orbital, as between the atoms. Most metals' empty p shells aren't projected on, so their neighbours' counts and shares take in part of that weight.", "The d shell of Nd is wide enough to take in part of the neighbours' states, so its weight in the filled states can be too high.", "The remaining notes are on the crystal's structure and ground state.", "Nd is calculated as trivalent, with its 4f electrons held in the core, so their moment and levels are left out. Its PAW file is pslibrary's, regenerated with an added f projector that was set by agreement with VASP.", "The gap in r²SCAN is usually too narrow, but the 4f levels that are left out, above all Pr's and Tb's, can really lie inside a wide gap, and make the real one narrower still."], "structure": {"cell": {"a": 9.115, "b": 4.199, "c": 12.467, "beta": 116.95}, "sites": [["Nd", "4g", 0.1417, 0.2391, 0.4476], ["B", "4g", 0.1059, 0.2854, 0.7037], ["B", "4g", 0.283, 0.2294, 0.234], ["B", "4g", 0.4057, 0.2844, 0.8734], ["B", "4g", 0.4126, 0.2078, 0.0852], ["O", "2e", 0, 0.8531, 0.25], ["O", "4g", 0.0253, 0.2433, 0.5777], ["O", "4g", 0.1397, 0.3774, 0.2358], ["O", "4g", 0.2768, 0.1206, 0.7628], ["O", "4g", 0.2853, 0.2749, 0.1213], ["O", "4g", 0.3372, 0.3108, 0.9587], ["O", "4g", 0.4279, 0.3761, 0.3389], ["O", "4g", 0.4413, 0.1302, 0.5883]], "relaxed_in": "r²SCAN", "starting_structure": "a calculated one from the Materials Project"}, "values": {"filled_shells": {"Nd 5d": {"electrons_per_atom": 1.1, "centre_eV": -2.83, "lower_mark_eV": -5.8, "upper_mark_eV": -0.9}, "B 2p": {"electrons_per_atom": 1.1, "centre_eV": -6.09, "lower_mark_eV": -8.5, "upper_mark_eV": -3.1}, "O 2p": {"electrons_per_atom": 4.9, "centre_eV": -3.53, "lower_mark_eV": -8.1, "upper_mark_eV": -0.8}}, "shares_within_0.3_eV_of_the_valence_band_top_percent": {"O 2p": 94, "Nd 5d": 3, "the rest": 2}, "shares_within_0.3_eV_of_the_conduction_band_bottom_percent": {"Nd 5d": 87, "O 2p": 6, "B 2p": 3, "the rest": 4}, "shares_of_the_highest_filled_state_percent": {"O 2p": 94, "Nd 5d": 3, "the rest": 2}, "shares_of_the_lowest_empty_state_percent": {"Nd 5d": 88, "O 2p": 5, "B 2p": 3, "the rest": 3}}, "ground_state": {"method": "r²SCAN", "program": "our DFT code", "energy_above_hull_meV_per_atom": 10, "magnetic_order_without_4f_moments": "none"}, "run_times": {"this_property": ["Our DFT code, r²SCAN single point with density of states (50 atoms, 54 k-points, 455-point k-mesh for the density of states): 70 s on 16 vCPUs (AMD EPYC)."]}}